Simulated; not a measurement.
{"formula": "InRuF6", "space_group": "R-3", "property": "dielectric response", "method": {"name": "r²SCAN finite displacements for the vibrations and the Born charges, by forces and Berry phases, and HSE06 perturbation theory for the electronic permittivity, at 0 K, in its magnetic order", "program": "dft", "known_error": "In our tests of this method on magnetic insulators in which HSE06 gave a value, most of them with a U, the electronic permittivity was typically 5% from the measured one (12 crystals, whose mean errors reached 10%), and the static one typically 7% (15, many measured at room temperature, whose mean errors reached 21%), but no tested crystal had a moment on a 4d or 5d metal."}, "notes": ["Perturbation theory here doesn't take r²SCAN with spin, so the electronic permittivity is HSE06's, on the same structure.", "The indices and the reflectance, at normal incidence, hold well below the gap and above the vibrations, and the polarisability is by Clausius and Mossotti's relation. A single permittivity is a mean over directions, and the single index and the reflectance follow from the mean electronic permittivity. The principal indices are listed lowest first, and the birefringence is their spread.", "Tensors have x along a and y in the plane of a and b, and a Born tensor is that of the atom at its site's listed position, with a row for each direction of the field.", "The listed frequencies are harmonic, at Γ and transverse, with each degenerate set given once. Stability away from Γ wasn't calculated.", "The remaining notes are on the crystal's structure and ground state.", "r²SCAN can choose the wrong magnetic order, or give one to a crystal that really has none."], "caution": "Some of these results are doubtful; see the notes after them.", "values": {"static_permittivity": 5.31, "electronic_permittivity": 2.56, "ionic_permittivity": 2.75, "refractive_index": 1.6, "principal_refractive_indices": [1.591, 1.591, 1.615], "birefringence": 0.023, "reflectance_below_the_gap": 0.053, "electronic_polarisability_Å3_per_formula_unit": 8.76, "static_permittivity_tensor": [[5.04, 0, 0], [0, 5.04, 0], [0, 0, 5.83]], "electronic_permittivity_tensor": [[2.53, 0, 0], [0, 2.53, 0], [0, 0, 2.61]], "born_charges_e": [{"site": "In", "mean": 3.57, "tensor": [[3.47, -0.49, 0], [0.49, 3.47, 0], [0, 0, 3.76]]}, {"site": "Ru", "mean": 3.05, "tensor": [[2.96, 0.42, 0], [-0.42, 2.96, 0], [0, 0, 3.24]]}, {"site": "F", "mean": -1.1, "tensor": [[-1.13, -0.45, 0.6], [-0.47, -1.01, 0.49], [0.57, 0.5, -1.17]]}], "infrared_active_frequencies_cm-1": [154, 174, 198, 222, 366, 372, 507, 515], "permittivity_that_each_adds": [0.68, 0.61, 0.18, 0.05, 0.0, 0.16, 0.42, 0.66], "other_optical_frequencies_cm-1": [136, 223, 262, 284, 385, 594], "highest_polar_longitudinal_frequency_cm-1": 624}, "structure": {"cell": {"a": 5.125, "c": 14.162}, "sites": [["In", "3a", 0, 0, 0], ["Ru", "3b", 0, 0, 0.5], ["F", "18f", 0.0106, 0.3561, 0.2488]], "relaxed_in": "r²SCAN", "starting_structure": "a calculated one from the Alexandria database"}, "ground_state": {"method": "r²SCAN", "program": "dft", "energy_above_hull_meV_per_atom": 28, "magnetic_order": "ferromagnetic", "kind_of_order_is_decided_in_this_method": false}, "notes_on_the_results": {"notes": ["Of the 2.75 that the ions add to the mean permittivity, 0.68 comes from the vibration at 154 cm⁻¹ (kinetic energy 79% F and 20% In), 0.66 from that at 515 cm⁻¹ (82% F and 16% Ru) and 0.61 from that at 174 cm⁻¹ (53% F and 43% In). The polar vibrations' mean frequency, weighted by what each adds and taken over inverse squares, is 215 cm⁻¹.", "The lowest optical vibration's kinetic energy is 100% F, and the highest one's 100% F.", "Where the gap without exact exchange is narrow or closed, as it is here, HSE06's electronic permittivity can be far off.", "The structure's symmetry forbids piezoelectricity.", "For comparison, the crystal was relaxed again and calculated wholly in PBEsol, with a U of 3.5 eV on Ru. Its volume there is 1.1% larger. Its gap on the k-mesh is then 2.36 eV. That gives a mean electronic permittivity of 2.85 and a static one of 5.57, with the lowest vibration at 128 cm⁻¹. That relaxation, and any run in PBEsol with phonons or Berry phases, count in this record's times, but not in its values.", "The remaining notes are on the crystal's structure and ground state.", "The magnetic order is undecided, since the lowest states are too close to rank with confidence.", "Without a U, the gap in r²SCAN of a compound with moments on an open d shell can be several times too narrow.", "The ground state leaves out spin–orbit coupling, which is strong on Ru, and can change or remove the moments, and with them the order and any gap."]}, "run_times": {"this_property": ["r²SCAN finite-difference Γ-point phonons with their ground state (8 atoms, 6×6×6 k-mesh, spin-polarised): 2.5 min on 16 vCPUs (Intel Xeon).", "r²SCAN single point with Berry-phase polarisation, 9 runs (8 atoms, 8×8×8 k-mesh, spin-polarised): 5 to 63 s each on 16 vCPUs, summing to 6.2 min.", "HSE06 single point (8 atoms, 98 k-points, spin-polarised): 25 s on 16 vCPUs (Intel Xeon).", "HSE06 DFPT permittivity and Born charges with their ground state (8 atoms, 98 k-points, further k-points of its own for the field's response, spin-polarised): 2.9 min on 32 vCPUs (Intel Xeon).", "PBEsol+U single point, 5 runs (8 atoms, spin-polarised): from 7 s (4×4×4 k-mesh, light settings) to 17 s (7×7×7 k-mesh) on 4 vCPUs (Intel Xeon), summing to 48 s.", "PBEsol+U search for the lowest filling of the orbitals, 2 runs (8 atoms, 25 k-points, spin-polarised, light settings): 4 to 23 s each on 4 vCPUs (Intel Xeon).", "PBEsol+U relaxation (8 atoms, 98 k-points, spin-polarised, 6 steps): 17 s on 4 vCPUs (Intel Xeon).", "PBEsol+U single point with band energies, 2 runs (8 atoms, 7×7×7 k-mesh, spin-polarised): 16 s (bands at 10 k-points) and 26 s (bands at 91 k-points) on 4 vCPUs (Intel Xeon).", "PBEsol+U DFPT Γ-point phonons, permittivity and Born charges with their ground state (8 atoms, 162 k-points, further k-points of its own for the field's response, spin-polarised): 90 s on 16 vCPUs (Intel Xeon).", "Together these used 4.5 vCPU-hours."]}}